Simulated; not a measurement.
{"formula": "NbMnGe", "space_group": "P-62m", "property": "optical response and colour of a metal", "method": {"name": "r²SCAN", "program": "dft", "known_error": "In our tests on 21 metals, its reflectance near 633 nm missed the measured one by 4 percentage points in the median, but by 19 to 28 in copper, TiN and AuAl₂, and in an earlier test by 38 in VN."}, "notes": ["The spectrum is that of independent particles, without local fields or spin–orbit coupling. The free electrons' damping isn't calculated, but taken as 0.1 eV. The transitions between bands are smeared by 0.1 eV, and their lifetimes, which would smooth peaks and dips, are left out.", "A reflectance is a flat surface's at normal incidence, and the colour is that of its mirror reflection in daylight. They and ε are means over polarisations. The film is free-standing and has that mean ε, and the sunlight is AM1.5G. The sphere is far smaller than the wavelength, and a value for a range is a mean over photon energy.", "These are the figures of the magnetic order that is given, and can change much with that order. The plasma energy and colour can be far off if the moments are false. Its magnetic order, with its orbitals, has less symmetry than the structure, and so adds to any difference between polarisations. Domains, or warmth, would average that part out.", "The lowest plasmon is taken as the first energy at which ε₁ rises through zero with an ε₂ under 2, or under 5 if that zero is sharp. The strongest peak of energy loss can lie far higher. Over 8 eV ε₁ often grazes zero, so the plasmon can be many eV wide, and another zero could have counted. Its energy hasn't been tested against measurement.", "The remaining notes are on the crystal's structure and ground state.", "A non-collinear magnetic order, of which none was calculated, may be lower.", "r²SCAN can give a metal moments that are too large, or that the real one lacks, and can choose the wrong order.", "r²SCAN's large moments on Mn made several metals' volumes over 5% too large in our tests."], "caution": "The crystal's structure or ground state is in some doubt; see the notes after the results.", "values": {"unscreened_plasma_energy_of_free_electrons_eV": 2.32, "polarisation_of_plasmon_and_onset": "across c", "lowest_plasmon_eV": 19.83, "interband_onset_eV": null, "reflectance_percent": {"450 nm": 48, "550 nm": 49, "633 nm": 53, "650 nm": 54}, "permittivity_at_633_nm": {"ε1": 1.1, "ε2": 20}, "interband_ε2": {"0.5 eV": 45, "0.75 eV": 36, "1 eV": 36, "1.25 eV": 33, "1.5 eV": 29, "2 eV": 19, "3 eV": 15, "5 eV": 9.6}, "colour_CIELAB": {"L*": 76, "a*": 2, "b*": 2, "C*": 3}, "sunlight_absorbed_by_an_opaque_piece_percent": 46, "daylight_through_a_10_nm_film_percent": 25, "width_of_hyperbolic_range_eV": null, "absorption_of_a_small_sphere_in_water_um2_per_um3": {"400 to 700 nm": 14, "700 to 1350 nm": 4.4}, "mean_interband_ε2_from_800_to_2500_nm": 35}, "structure": {"cell": {"a": 6.649, "c": 3.618}, "sites": [["Nb", "3f", 0.4114, 0, 0], ["Mn", "3g", 0.7486, 0, 0.5], ["Ge", "1a", 0, 0, 0], ["Ge", "2d", "1/3", "2/3", 0.5]], "relaxed_in": "r²SCAN", "starting_structure": "a measured one from the Crystallography Open Database"}, "ground_state": {"method": "r²SCAN", "program": "dft", "energy_above_hull_meV_per_atom": 0, "magnetic_order": "antiferromagnetic"}, "notes_on_the_results": {"notes": ["The free electrons' plasma energy is 2.32 eV (2.4 across c and 2.2 along c). The plasmon is given for light polarised across c, where the crystal conducts best. That polarisation's ε₁ first rises through zero at 0.51 eV, but with an ε₂ of 48 that is too damped to count as a plasmon. The lowest zero that is sharp, or has little loss, is the plasmon at 19.83 eV.", "For light polarised across c, the ε₂ of the transitions between bands is already over 1 at 0.3 eV, the lowest energy that is looked at, so no onset is given. A clear window, in which it stays under 1 just above the plasmon, is looked for only where the plasmon lies under 5 eV.", "At 633 nm, by axis, ε is −0.42 + 21i across c and 4.3 + 18i along c. Depending on the polarisation, the reflectance runs from 49 to 57%, a contrast of 8 points.", "The absorption of a small sphere of it in water has no strong, clear peak between 0.5 and 5 eV, but rises to 45 μm² per μm³ by 5 eV. The sphere's plasmon needs ε₁ near −3.5 and a small ε₂.", "From 3.72 eV to 4.50 eV, ε₁ is negative for one polarisation and positive for another, and that is the widest of several such stretches. But to count as hyperbolic it has to be larger in size than ε₂ in both, and no such range is 0.05 eV wide. Within that stretch it comes nearest at 3.92 eV, where ε is 0.00 + 11i across c and 0.10 + 13i along c.", "The order of its spins splits polarisations that the structure makes alike, so its contrast between polarisations and any hyperbolic range may owe something to that order, and aren't given as values.", "The remaining notes are on the crystal's structure and ground state.", "In its magnetic order, a distortion shifts atoms by up to 0.02 Å, which is averaged out in the structure that is given."]}, "run_times": {"this_property": ["r²SCAN single point with independent-particle optics (18 atoms, 360 k-points, 144 empty bands, spin-polarised): 4.2 h on 16 vCPUs (AMD EPYC)."]}}